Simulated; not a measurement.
{"material": "P6₃/mmc Pt₂Si₃(0001) on P4/mmm CoPt(100)", "family": "joints between two conductors", "design": {"substrate": "CoPt", "film": "Pt2Si3", "fit": 1}, "method": "One abrupt interface between two stoichiometric slabs in vacuum, at 0 K, with the film strained to the substrate. Indices are on the axes of each space group's standard setting. Each crystal was relaxed beforehand in r²SCAN+rVV10 in VASP. The learned potential PET-MAD ranked its faces and endings, and with D3 chose the arrangement, and but for magnetic metals and some other magnets set the film's thinning and inner displacements and each slab's far face, which DFT holds as they are. r²SCAN+rVV10 in our DFT code (PAW, 480 eV, dipole correction) relaxed up to 6 Å on each side of the interface, and the same atoms of each slab alone, for up to three pairs of endings. The values are those of the pair with the highest work of separation less the cost of its two cuts, which is the potential's less what the bare slabs gain in DFT.", "check_against_measurements": {"summary": "The works were compared with published values for 30 pairs. The 6 pairs of solid elements, whose values rest on estimated surface energies, were 0.27 J/m² off (root mean square), but the 24 of a metal on a carbide, nitride or boride, mostly measured as liquid drops and then raised by 28% (the median by which the solid metals' calculated surface energies exceed their liquids' measured surface tensions), were 1.3 J/m² too high on average, and their differences hardly beat predicting none (1.15 against 1.26 J/m²). The work functions of 41 faces, nearly all of elements, were 0.31 eV off, and 0.11 eV too low on average. Works between other compounds, and the distance, are unchecked. About a fifth of the library was added after this comparison: most of its magnets, ordered alloys and semimetals, every crystal of over 24 atoms, and those with Pr, Nd or a noble gas.", "properties": {"work of separation": {"bar": "missed, with an error in a change of 1.18 J/m², against a bar of 0.45 and 1.44 for predicting no change", "least_change_taken_as_resolved": "1.45 J/m²"}, "contact potential": {"bar": "missed, with an error in a change of 0.41 eV, against a bar of 0.30 and 0.82 for predicting no change", "least_change_taken_as_resolved": "0.45 eV"}}}, "warnings": ["Nothing tests whether the two crystals would react, or whether this interface could be grown. Other faces, endings or oxygen contents can give very different values."], "caution": "Some of these results are doubtful; see the notes after them.", "substrate": {"formula": "CoPt", "space_group": "P4/mmm", "lattice_lengths_A": [2.672, 2.672, 3.711], "face": "(100)", "cells_in_the_ending": 1, "outer_planes_before_relaxing": "Pt, Co at 1.3 Å, Pt at 2.7 Å", "bare_work_function_eV": 4.72}, "film": {"formula": "Pt2Si3", "space_group": "P6_3/mmc", "lattice_lengths_A": [3.903, 3.903, 12.003], "face": "(0001)", "cells_in_the_ending": 1, "outer_planes_before_relaxing": "Si, Pt at 1.4 Å, Si at 2.2 Å", "note": "The lattice lengths are the unstrained crystal's, and the bare levels the strained film's.", "bare_work_function_eV": 4.1}, "fit": "4 cells of Pt₂Si₃(0001) on 5 of CoPt(100), with [11-20] along [001], in 49.6 Å² and 90 atoms; the film is strained by −1.2% and −4.9% in the plane and +2.5% along its normal", "values": {"work_of_separation_J_per_m2": 4.31, "shortest_distance_across_A": 2.29, "contact_potential_eV": -0.62}, "standard_errors": {"work_of_separation_J_per_m2": 0.33, "contact_potential_eV": 0.04, "shortest_distance_across_A": 0.03}, "definitions": {"work_of_separation_J_per_m2": "The energy to part the interface into two relaxed slabs, with the film still strained.", "shortest_distance_across_A": "The shortest distance between an atom of the substrate and one of the film.", "contact_potential_eV": "The film's work function less the substrate's, on the bare faces that join.", "standard_errors": "Rough allowances for tied endings, a field in a slab, charge in r²SCAN's bands or a semimetal's gap on the k-mesh. They aren't statistical, and leave out the method's own error."}, "search": ["the learned potential PET-MAD, with D3's dispersion, relaxed 48 placings of 6 pairs of endings, and has a work of separation of 4.97 J/m² for this one", "CoPt ends, before relaxing and in one cell of its face, in Pt, Co at 1.3 Å, Pt at 2.7 Å", "Pt₂Si₃ ends, before relaxing and in one cell of its face, in Si, Pt at 1.4 Å, Si at 2.2 Å", "CoPt's (100) is (110) on the fcc-like axes that are often used for it", "the potential has no spin, and was given Ni in place of Co", "in the search, ferromagnetic CoPt kept its bulk's structure throughout"], "other_endings": ["in the same DFT with CoPt ending in Co, Pt at 1.3 Å, Co at 2.7 Å and Pt₂Si₃ ending in Si, Pt at 0.9 Å, Si at 2.2 Å, which ranks 0.10 J/m² behind: contact potential −0.53 eV and work of separation 3.66 J/m² (its joined cell's furthest atom, of Si, moved 1.59 Å; less sure, for a rearranged joined cell)", "in the same DFT with CoPt ending in Co, Pt at 1.3 Å, Co at 2.7 Å, which ranks 0.44 J/m² behind: contact potential −0.38 eV and work of separation 3.61 J/m² (its joined cell's furthest atom, of Si, moved 1.07 Å)", "another pair of endings ties with the first, in this ranking or in the potential's alone, so its values could have come first"], "bonding": "shortest distance across 2.29 Å (Si–Pt, the film's atom first); contacts within 1.17 times their covalent radii and 0.7 Å of both atoms' shortest: Si–Pt 26.2 per nm² at 2.29–2.61 Å, Si–Co 6.1 per nm² at 2.37–2.58 Å, Pt–Pt 8.1 per nm² at 2.84–3.02 Å", "structure": {"cell_A": [[0.0, 3.711, 0.0], [-13.359, 0.0, 0.0], [0.0, 0.0, 38.4]], "symbols": "Co Pt Co Pt Co Pt Co Pt Co Pt Co Pt Co Pt Co Pt Co Pt Co Pt Co Pt Co Pt Co Pt Co Pt Co Pt Co Pt Co Pt Co Pt Co Pt Co Pt Co Pt Co Pt Co Pt Co Pt Co Pt Pt Si Si Pt Si Pt Si Si Pt Si Pt Si Si Pt Si Pt Si Si Pt Si Pt Si Si Pt Si Pt Si Si Pt Si Pt Si Si Pt Si Pt Si Si Pt Si", "substrate_atoms": 50, "positions_from_the_learned_potential_A": [[-10.69, 0.0, 7.14], [-9.35, 1.86, 8.48], [-10.69, 0.0, 9.82], [-9.35, 1.86, 11.15], [-10.69, 0.0, 12.49], [-9.35, 1.86, 13.82], [-10.69, 0.0, 15.16], [-9.35, 1.86, 16.5], [-10.69, 0.0, 17.83], [-9.35, 1.86, 19.17], [-8.02, 0.0, 7.14], [-6.68, 1.86, 8.48], [-8.02, 0.0, 9.82], [-6.68, 1.86, 11.15], [-8.02, 0.0, 12.49], [-6.68, 1.86, 13.82], [-8.02, 0.0, 15.16], [-6.68, 1.86, 16.5], [-8.02, 0.0, 17.83], [-6.68, 1.86, 19.17], [-5.34, 0.0, 7.14], [-4.01, 1.86, 8.48], [-5.34, 0.0, 9.82], [-4.01, 1.86, 11.15], [-5.34, 0.0, 12.49], [-4.01, 1.86, 13.82], [-5.34, 0.0, 15.16], [-4.01, 1.86, 16.5], [-5.34, 0.0, 17.83], [-4.01, 1.86, 19.17], [-2.67, 0.0, 7.14], [-1.34, 1.86, 8.48], [-2.67, 0.0, 9.82], [-1.34, 1.86, 11.15], [-2.67, 0.0, 12.49], [-1.34, 1.86, 13.82], [-2.67, 0.0, 15.16], [-1.34, 1.86, 16.5], [-2.67, 0.0, 17.83], [-1.34, 1.86, 19.17], [0.0, 0.0, 7.14], [-12.02, 1.86, 8.48], [0.0, 0.0, 9.82], [-12.02, 1.86, 11.15], [0.0, 0.0, 12.49], [-12.02, 1.86, 13.82], [0.0, 0.0, 15.16], [-12.02, 1.86, 16.5], [0.0, 0.0, 17.83], [-12.02, 1.86, 19.17], [-6.6, 2.74, 31.26], [-5.45, 0.89, 30.54], [-6.6, 2.74, 28.9], [-5.45, 0.89, 28.04], [-7.63, 0.89, 26.66], [-5.39, 0.94, 25.28], [-6.57, 2.82, 24.37], [-5.37, 1.1, 22.82], [-6.62, 2.98, 21.94], [-7.87, 1.09, 20.98], [-3.26, 0.89, 31.26], [-2.11, 2.74, 30.54], [-3.26, 0.89, 28.9], [-2.11, 2.74, 28.04], [-4.29, 2.74, 26.66], [-2.12, 2.78, 25.25], [-3.23, 0.94, 24.26], [-2.19, 2.85, 22.75], [-3.25, 1.02, 21.75], [-5.09, 3.7, 20.12], [-13.28, 2.74, 31.26], [-12.13, 0.89, 30.54], [-13.28, 2.74, 28.9], [-12.13, 0.89, 28.04], [-0.95, 0.89, 26.66], [-12.17, 0.74, 25.31], [-13.32, 2.55, 24.34], [-12.23, 0.59, 22.87], [-0.04, 2.42, 21.92], [-0.21, 0.09, 20.04], [-9.94, 0.89, 31.26], [-8.79, 2.74, 30.54], [-9.94, 0.89, 28.9], [-8.79, 2.74, 28.04], [-10.97, 2.74, 26.66], [-8.76, 2.78, 25.32], [-9.99, 0.94, 24.46], [-8.82, 2.81, 22.91], [-10.04, 0.95, 22.05], [-10.66, 3.65, 20.02]], "relaxed_positions_A": [[-10.69, 0.0, 7.14], [-9.35, 1.86, 8.48], [-10.69, 0.0, 9.82], [-9.35, 1.86, 11.15], [-10.69, 0.0, 12.49], [-9.35, 1.86, 13.82], [-10.68, -0.0, 15.09], [-9.36, 1.86, 16.49], [-10.73, -0.01, 17.68], [-9.38, 1.75, 19.24], [-8.02, 0.0, 7.14], [-6.68, 1.86, 8.48], [-8.02, 0.0, 9.82], [-6.68, 1.86, 11.15], [-8.02, 0.0, 12.49], [-6.68, 1.86, 13.82], [-8.03, -0.0, 15.12], [-6.69, 1.85, 16.51], [-8.03, 0.0, 17.76], [-6.68, 2.0, 19.21], [-5.34, 0.0, 7.14], [-4.01, 1.86, 8.48], [-5.34, 0.0, 9.82], [-4.01, 1.86, 11.15], [-5.34, 0.0, 12.49], [-4.01, 1.86, 13.82], [-5.36, 0.0, 15.11], [-4.02, 1.86, 16.48], [-5.33, 0.01, 17.74], [-3.99, 1.74, 19.18], [-2.67, 0.0, 7.14], [-1.34, 1.86, 8.48], [-2.67, 0.0, 9.82], [-1.34, 1.86, 11.15], [-2.67, 0.0, 12.49], [-1.34, 1.86, 13.82], [-2.68, 0.0, 15.15], [-1.35, 1.85, 16.5], [-2.69, -0.01, 17.74], [-1.42, 1.89, 19.28], [0.0, 0.0, 7.14], [-12.02, 1.86, 8.48], [0.0, 0.0, 9.82], [-12.02, 1.86, 11.15], [0.0, 0.0, 12.49], [-12.02, 1.86, 13.82], [-0.0, -0.0, 15.09], [-12.03, 1.85, 16.48], [-0.03, -0.0, 17.69], [-12.09, 1.86, 19.32], [-6.59, 2.78, 31.33], [-5.44, 0.92, 30.62], [-6.6, 2.78, 28.97], [-5.44, 0.92, 28.12], [-7.62, 0.92, 26.74], [-5.4, 0.98, 25.35], [-6.57, 2.85, 24.4], [-5.36, 1.11, 22.89], [-6.59, 3.0, 21.97], [-7.82, 1.09, 21.0], [-3.25, 0.92, 31.33], [-2.1, 2.78, 30.62], [-3.26, 0.92, 28.97], [-2.1, 2.78, 28.12], [-4.28, 2.78, 26.74], [-2.1, 2.81, 25.32], [-3.21, 0.97, 24.32], [-2.17, 2.91, 22.84], [-3.23, 1.07, 21.84], [-4.89, 3.57, 20.28], [-13.27, 2.78, 31.33], [-12.12, 0.92, 30.62], [-13.27, 2.78, 28.97], [-12.12, 0.92, 28.12], [-0.94, 0.92, 26.74], [-12.17, 0.68, 25.35], [-13.31, 2.51, 24.36], [-12.22, 0.6, 22.89], [-0.05, 2.43, 21.94], [-0.24, 0.09, 20.05], [-9.93, 0.92, 31.33], [-8.78, 2.78, 30.62], [-9.93, 0.92, 28.97], [-8.78, 2.78, 28.12], [-10.96, 2.78, 26.74], [-8.76, 2.82, 25.39], [-9.98, 0.97, 24.48], [-8.8, 2.79, 22.96], [-10.0, 0.91, 22.08], [-10.66, 3.61, 20.04]], "largest_force_eV_per_A": 0.07}, "notes_on_the_results": {"known_limit": "The crystals have begun to react or mix, which the values include, where atoms have lost at least half of their shortest bonds to their own crystal and are bonded to the other: 1 Si of Pt₂Si₃ (from Pt to Co).", "warnings": ["The joined cell has rearranged, moving an atom of Si in Pt₂Si₃ by 1.3 Å, and another search could end elsewhere."]}, "run_times": ["structure search with the learned potential PET-MAD and D3 (90 atoms): 232 s on 16 vCPUs (Intel Xeon).", "r²SCAN+rVV10 relaxation of a slab in our DFT code, 7 runs (40 to 90 atoms): 27 to 2,127 s each on 16 vCPUs (AMD EPYC, Intel Xeon).", "r²SCAN+rVV10 single point of a slab in our DFT code, 3 runs (90 atoms): 444 to 694 s each on 60 vCPUs (AMD EPYC).", "r²SCAN+rVV10 single point of a slab in our DFT code, 4 runs (40 to 50 atoms): 100 to 165 s each on 16 vCPUs (AMD EPYC, Intel Xeon)."]}